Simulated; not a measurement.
{"formula": "NiP2Se6", "space_group": "C2", "property": "refractive index and optical absorption", "method": {"name": "r²SCAN+rVV10 by independent particles, moved to HSE06's gap, without excitons, local fields, phonons or spin–orbit coupling", "program": "dft", "known_error": "In our tests on 54 crystals with direct gaps over 1.2 eV, it missed the refractive index measured below the gap by 3% on average, while Abbe numbers were about a quarter too high, and absorption near the edge was often only half the measured."}, "notes": ["Local fields would lower the index and the absorption most for light polarised perpendicular to its layers. In our tests on four layered semiconductors, that index less the one within the layers was 0.2 to 0.6 too high, so a large birefringence may be half the real one, and a small one many times too small or of the wrong sign.", "The onsets share the error of HSE06's gap. In our tests on eight compounds of Cr, Fe, Co or Ni without moments, HSE06's gap was always wider than the measured one, by 0.5 to 2.3 eV, about as much as it lay above plain r²SCAN's.", "Coordinates of k are in the reciprocal axes of the conventional cell."], "caution": "Some of these results are doubtful; see the notes after them.", "structure": {"cell": {"a": 6.084, "b": 10.543, "c": 6.838, "beta": 106.07}, "sites": [["Ni", "2a", 0, 0, 0], ["P", "4c", 0.0515, 0.667, 0.1648], ["Se", "4c", 0.2271, 0.8501, 0.245], ["Se", "4c", 0.224, 0.1511, 0.2422], ["Se", "4c", 0.2265, -0.001, 0.7591]], "relaxed_in": "r²SCAN+rVV10", "starting_structure": "a calculated one from the Alexandria database"}, "values": {"refractive_index_at_long_wavelengths": 3.93, "electronic_permittivity": 15.4, "refractive_index_at_589_nm": 2.16, "refractive_index_at_589_nm_by_polarisation": {"at 18° from a": 1.92, "along b": 2.3, "at 34° from c": 2.42}, "birefringence_at_long_wavelengths": 0.866, "birefringence_at_589_nm": 0.498, "abbe_number": null, "onset_of_direct_absorption_at_1_per_μm_eV": 0.94, "onset_above_band_gap_eV": 0.24, "onset_of_direct_absorption_at_10_per_μm_eV": 1.16, "direct_absorption_at_589_nm_per_μm": 40, "efficiency_of_an_ideal_solar_cell_0.5_μm_thick_by_direct_absorption_percent": 19.5}, "ground_state": {"method": "r²SCAN+rVV10", "program": "dft", "energy_above_hull_meV_per_atom": 45, "magnetic_order": "none"}, "notes_on_the_results": {"notes": ["Every transition is moved up by 0.45 eV, which makes the least direct gap 0.91 eV, as in HSE06. The band gap in HSE06 is 0.70 eV, and without phonons nothing is absorbed between the two.", "The transition across r²SCAN+rVV10's least direct gap, at a point near k = (0.23, 0.98, 0.33), is weak: its Kane energy 2|p|²/m is 0.09 eV, as a mean over polarisations. No transition at that point up to 3.0 eV higher has a mean Kane energy of 1 eV.", "The polarisations' onsets lie close together: their spread, from where one reaches 1 per μm to where all do, is 0.08 eV.", "Up to 8 eV, the mean ε₂, smoothed, has peaks of 21 at 1.5 eV, 10 at 3.7 eV and 9.9 at 5.8 eV.", "Light of 589 nm lies above the direct gap, so the index there is the real part of a complex one, which we haven't tested and which can change fast with the wavelength. The mean index doesn't rise from 656 nm to 486, where it is 2.81 and 2.43, so it has no Abbe number.", "Sunlight (AM1.5G) offers 60.8 mA/cm² above the band gap of 0.70 eV, of which a film 500 nm thick on a mirror, with no reflection at its front, absorbs 50.9 by direct transitions. With only the radiative loss of a perfect absorber with that gap, a film's efficiency would be 19.5%.", "Spin–orbit coupling, which is left out, narrows the band gap by 0.09 eV, and may move the onsets by as much.", "The remaining notes are on the crystal's structure and ground state.", "In r²SCAN+rVV10, a gap as narrow as this crystal's is often half the real one, or less."]}, "run_times": {"this_property": ["HSE06 single point with band energies, 3 runs (9 atoms, 80 k-points): from 59 s (bands at 8 k-points) to 82 s (bands at 17 k-points) on 16 vCPUs (AMD EPYC), summing to 3.5 min.", "HSE06 single point (9 atoms, 80 k-points): 99 s on 16 vCPUs (AMD EPYC).", "r²SCAN+rVV10 single point with independent-particle optics, 2 runs (9 atoms, 180 k-points): 63 s (1 k-point for the optics, 17 empty bands) and 17 min (45 empty bands) on 4 vCPUs (AMD EPYC).", "Together these used 2.6 vCPU-hours."]}}